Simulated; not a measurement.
{"formula": "RbNbS3", "space_group": "Cmc2_1", "property": "effective masses", "method": {"name": "r²SCAN+rVV10 without spin–orbit coupling or phonons, as the bare bands' conductivity masses, averaged over each edge's carriers at 300 K", "program": "The DFT code and BoltzTraP2 26.3.1", "known_error": "In our tests against HSE06 with spin–orbit coupling, r²SCAN's mean masses were 8% off for the electrons of 12 semiconductors and 13% off for the holes of nine, which were mostly too light."}, "notes": ["A carrier's mass is the harmonic mean over directions.", "The distance to the next band is the least at one k-point, among the states within 0.1 eV of the edge."], "caution": "The crystal's structure or ground state is in some doubt; see the notes after the results.", "values": {"electron_mass_mₑ": 0.98, "electron_masses_by_direction_mₑ": {"along a": 0.66, "along c": 0.76, "along b": 4.1}, "electron_density_of_states_mass_mₑ": 1.2, "effective_density_of_conduction_states_at_300_K_per_cm3": 3.3e+19, "conduction_bottom_at": "Γ", "distance_to_the_next_conduction_band_eV": 0.79, "hole_mass_mₑ": 1.6, "hole_masses_by_direction_mₑ": {"along a": 1.1, "along b": 1.3, "along c": 3.9}, "hole_density_of_states_mass_mₑ": 1.8, "effective_density_of_valence_states_at_300_K_per_cm3": 6e+19, "valence_top_at": "Γ", "distance_to_the_next_valence_band_eV": 0.17}, "structure": {"cell": {"a": 7.028, "b": 12.464, "c": 6.082}, "sites": [["Rb", "4a", 0, 0.1735, 0], ["Nb", "4a", 0, 0.4634, 0.3111], ["S", "4a", 0, 0.31, 0.4945], ["S", "8b", 0.2355, 0.439, 0.0109]], "relaxed_in": "r²SCAN+rVV10", "starting_structure": "a calculated one from the Open Quantum Materials Database"}, "ground_state": {"method": "r²SCAN+rVV10", "program": "dft", "energy_above_hull_meV_per_atom": 15, "magnetic_order": "none"}, "notes_on_the_results": {"notes": ["The remaining notes are on the crystal's structure and ground state.", "The crystal's relaxation moved far from the starting structure.", "At its size, the gap in r²SCAN+rVV10 is typically 20 to 40% too narrow, by our tests, and can be under half the real one."]}, "run_times": {"this_property": ["r²SCAN+rVV10 single point with band energies, 5 runs (10 atoms, 96 k-points): from 6 s (bands at 45 k-points) to 27 s (bands at 320 k-points) on 16 vCPUs (Intel Xeon), summing to 77 s.", "BoltzTraP2, band interpolation and Boltzmann transport (10 atoms, 5 bands, 406 irreducible k-points): 3 s on 4 vCPUs (AMD EPYC).", "Together these used 21 vCPU-minutes."]}}